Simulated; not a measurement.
{"formula": "CaCuSF", "space_group": "P4/nmm", "property": "phonon spectrum", "method": {"name": "harmonic phonons by finite displacements in r²SCAN", "program": "The DFT code for the forces and phonopy 4.13 for the interpolation, with our own scripts for the force constants and sums", "known_error": "In our tests of r²SCAN on insulators without moments, the highest optical frequency at Γ, without any longitudinal shift, was typically 1.3% from the measured one (91 crystals) and the entropy at 298 K 1.2% (62), with nine in ten within about 6 and 4%, but one soft polar mode was 30% too low."}, "notes": ["The force constants are from frozen waves at 7 distinct wavevectors, on a superlattice that is at least 10 Å across.", "The LO–TO splitting is from Born charges and ε∞ found by perturbation theory with r²SCAN.", "The optical frequencies at Γ are without the shift of the longitudinal modes.", "The sums over the modes are given whether or not the crystal survives to each temperature, and leave out anharmonicity and thermal expansion.", "An instability between the calculated wavevectors could be missed, as could a weak one to a uniform strain.", "The Debye temperature is that of a Debye spectrum with the same mean frequency, and can lie far from the usual one, which rests on the sound waves.", "The dispersion's lines are in the reciprocal axes of the conventional cell, and run from Γ up to the wave that doubles the primitive cell. A point with * is interpolated, which is least sure for the lowest branches, and can make a real mode imaginary. At ζ = 0 the longitudinal modes have their shift for that direction.", "The remaining notes are on the crystal's structure and ground state.", "r²SCAN puts Cu's and Ag's filled d levels too high, so such a compound's gap is typically 0.6 to 1.1 eV too narrow, and can close."], "structure": {"origin_choice": 2, "cell": {"a": 3.784, "c": 8.382}, "sites": [["Ca", "2c", 0.25, 0.25, 0.3402], ["Cu", "2a", 0.75, 0.25, 0], ["S", "2c", 0.25, 0.25, 0.8247], ["F", "2b", 0.75, 0.25, 0.5]], "relaxed_in": "r²SCAN", "starting_structure": "a calculated one, made by putting other elements into a structure from the Materials Project or the Crystallography Open Database and relaxing it with the learned potential PET-OMat"}, "values": {"has_imaginary_modes": false, "highest_frequency_cm-1": 453, "optical_frequencies_at_gamma_cm-1": [72, 72, 90, 103, 103, 131, 158, 158, 163, 163, 197, 231, 231, 248, 255, 268, 268, 312, 349, 362, 362], "highest_longitudinal_frequency_at_gamma_cm-1": 453, "frequencies_at_zone_boundary_cm-1": {"Z": [46, 46, 63, 63, 79, 91, 110, 110, 115, 135, 135, 176, 176, 221, 230, 230, 247, 268, 268, 297, 299, 362, 362, 453], "A": [67, 67, 78, 78, 111, 111, 167, 167, 172, 172, 210, 210, 250, 250, 254, 254, 261, 261, 261, 261, 298, 298, 391, 391], "M": [67, 67, 78, 78, 110, 110, 168, 168, 171, 171, 210, 210, 237, 237, 254, 254, 260, 260, 283, 283, 289, 289, 391, 391], "X": [79, 79, 82, 82, 97, 97, 142, 142, 149, 149, 190, 190, 225, 225, 256, 256, 268, 268, 303, 303, 316, 316, 344, 344], "R": [80, 80, 81, 81, 98, 98, 138, 138, 141, 141, 191, 191, 216, 216, 263, 263, 287, 287, 292, 292, 316, 316, 343, 343]}, "dispersion_cm-1": {"(ζ, 0, 0)": {"ζ = 0": [0, 0, 0, 72, 73, 90, 103, 103, 131, 158, 163, 163, 197, 198, 231, 231, 248, 255, 268, 312, 346, 349, 362, 362], "ζ = 1/8*": [29, 36, 54, 81, 88, 90, 103, 103, 128, 161, 162, 183, 198, 205, 229, 240, 250, 253, 270, 301, 340, 351, 359, 362], "ζ = 1/4*": [50, 67, 74, 87, 100, 102, 103, 123, 136, 157, 171, 203, 215, 221, 223, 248, 254, 257, 280, 291, 325, 350, 354, 355], "ζ = 3/8*": [66, 80, 83, 88, 91, 103, 125, 128, 151, 161, 179, 206, 213, 223, 248, 255, 259, 268, 295, 296, 312, 334, 346, 350], "ζ = 1/2": [79, 79, 82, 82, 97, 97, 142, 142, 149, 149, 190, 190, 225, 225, 256, 256, 268, 268, 303, 303, 316, 316, 344, 344]}, "(ζ, ζ, 0)": {"ζ = 0": [0, 0, 0, 72, 73, 90, 103, 103, 131, 158, 163, 163, 197, 198, 231, 231, 248, 255, 268, 312, 346, 349, 362, 362], "ζ = 1/8*": [46, 49, 64, 86, 87, 102, 104, 104, 125, 174, 180, 182, 198, 212, 238, 240, 251, 251, 267, 294, 334, 347, 356, 368], "ζ = 1/4*": [61, 78, 82, 90, 94, 106, 121, 121, 160, 191, 204, 214, 215, 225, 245, 250, 258, 260, 274, 281, 302, 314, 368, 378], "ζ = 3/8*": [66, 76, 79, 79, 105, 109, 142, 153, 169, 186, 218, 234, 236, 237, 250, 251, 251, 258, 279, 280, 284, 298, 383, 387], "ζ = 1/2": [67, 67, 78, 78, 110, 110, 168, 168, 171, 171, 210, 210, 237, 237, 254, 254, 260, 260, 283, 283, 289, 289, 391, 391]}, "(0, 0, ζ)": {"ζ = 0": [0, 0, 0, 72, 72, 90, 103, 103, 132, 158, 158, 163, 163, 231, 231, 248, 255, 257, 268, 268, 312, 362, 362, 453], "ζ = 1/8*": [15, 15, 26, 72, 72, 90, 104, 104, 131, 152, 152, 167, 167, 231, 231, 243, 248, 268, 268, 269, 311, 362, 362, 453], "ζ = 1/4*": [29, 29, 50, 69, 69, 90, 106, 106, 127, 145, 145, 172, 172, 231, 231, 232, 248, 268, 268, 280, 308, 362, 362, 453], "ζ = 3/8*": [41, 41, 66, 66, 70, 91, 108, 108, 120, 138, 138, 175, 175, 224, 230, 230, 247, 268, 268, 290, 304, 362, 362, 453], "ζ = 1/2": [46, 46, 63, 63, 79, 91, 110, 110, 115, 135, 135, 176, 176, 221, 230, 230, 247, 268, 268, 297, 299, 362, 362, 453]}}, "density_of_states": {"bin_width_cm-1": 25, "percent_of_modes": [0, 1, 6, 13, 9, 5, 7, 4, 8, 11, 12, 9, 4, 3, 5, 3, 0, 0]}, "mean_frequency_cm-1": 203, "mean_frequency_by_element_cm-1": {"Ca": 199, "Cu": 97, "S": 229, "F": 286}, "debye_temperature_of_the_mean_frequency_K": 389, "widest_gap_cm-1": 0, "zero_point_energy_meV_per_atom": 37.7, "vibrational_free_energy_meV_per_atom": {"50 K": 37, "100 K": 34, "200 K": 18, "298 K": -8, "600 K": -130, "1000 K": -351}, "vibrational_entropy_J_per_K_mol_atoms": {"50 K": 2.8, "100 K": 9.3, "200 K": 21.2, "298 K": 29.9, "600 K": 46.5, "1000 K": 59.1}, "isochoric_heat_capacity_J_per_K_mol_atoms": {"50 K": 5.8, "100 K": 13.4, "200 K": 20.5, "298 K": 22.7, "600 K": 24.4, "1000 K": 24.7}, "isochoric_specific_heat_at_298_K_J_per_g_K": 0.588, "mean_on_site_force_constant_N_per_m": {"Ca": 105, "Cu": 42, "S": 106, "F": 98}, "rms_displacement_along_one_axis_at_298_K_Å": {"Ca": 0.089, "Cu": 0.131, "S": 0.089, "F": 0.092}, "rms_displacement_along_one_axis_at_0_K_Å": {"Ca": 0.049, "Cu": 0.056, "S": 0.051, "F": 0.059}, "rms_displacement_by_axis_at_298_K_Å": {"Ca": {"c": 0.092, "perpendicular to c": 0.087}, "Cu": {"c": 0.132, "perpendicular to c": 0.13}, "S": {"c": 0.09, "perpendicular to c": 0.089}, "F": {"c": 0.098, "perpendicular to c": 0.089}}}, "ground_state": {"method": "r²SCAN", "program": "dft", "energy_above_hull_meV_per_atom": 3, "magnetic_order": "none"}, "notes_on_the_results": {"notes": ["The zone's boundary is listed only where a wave doubles the cell. The softest mode there has 88% of its kinetic energy on Cu and 11% on S, and moves the atoms mostly perpendicular to c. Cu moves furthest.", "The spectrum has no gap wider than 6 cm⁻¹."]}, "run_times": {"this_property": ["r²SCAN single point, 9 runs (8 atoms, 256 k-points): 13 to 28 s each on 4 vCPUs (AMD EPYC), summing to 3.8 min.", "r²SCAN single point, 22 runs: from 10 s (16 atoms, 128 k-points) to 40 s (32 atoms, 64 k-points) on 16 vCPUs, summing to 6.7 min.", "r²SCAN DFPT permittivity and Born charges with their ground state (8 atoms, 128 k-points, further k-points of its own for the field's response): 44 s on 4 vCPUs (AMD EPYC).", "phonopy, phonon spectrum and thermal properties from given force constants (8 atoms): 1 s on 4 vCPUs (AMD EPYC).", "phonopy, phonon density of states from given force constants (8 atoms): 2 s on 4 vCPUs (AMD EPYC).", "phonopy, phonon dispersion from given force constants (8 atoms): 1 s on 4 vCPUs (AMD EPYC).", "Together these used 2.1 vCPU-hours."]}}